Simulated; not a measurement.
{"formula": "Ca2CoNb2O8", "space_group": "C2/c", "property": "orbital make-up of the electronic states", "method": {"name": "r²SCAN+U (U = 2.3 eV on Co), with Löwdin's projections of the states", "program": "our DFT code", "known_error": "In our tests on eleven compounds of Cr to Ni, VASP's U, which acts on other orbitals than our DFT code's, gave the d states 1 to 9 points more of the valence edge, in one made the lowest empty state another band's, and moved the d states' centre up by up to 0.4 eV and the anion's p down by up to 0.6 in the five where those were compared, while another choice of orbitals often changes a share by 10 to 60% of itself."}, "notes": ["Our DFT code projects the states on free atoms' orbitals, made orthogonal by Löwdin's method, and our own script averages over energy, so counts and shares are approximate.", "A shell's centre is the mean energy of the middle 80% of its filled states, over all its element's atoms, and its marks are the means around their 10% and 90% points. Its count includes its share of the bonds, so a formally empty shell has one too.", "What a shell has below the lowest energy that is counted, as in the 2s bands of N, O and F, is left out, so its count can be short.", "Energies are from the valence-band top, and states are counted down to −12 eV. A shell may have gaps between its marks, so its centre is a mean and needn't be a level. Weight in a distant band can pull a mark far out, and the centre too.", "The U lowers the filled states of the shell that it acts on and raises the empty ones, so these figures depend on its size.", "The shares of the highest filled and the lowest empty state are means over any states that are degenerate with them. Those within 0.3 eV can differ, since a flatter band nearby can outweigh that state.", "The rest of the states lies in shells that aren't named, such as most elements' outer s, or in no orbital, as between the atoms. Most metals' empty p shells aren't projected on, so their neighbours' counts and shares take in part of that weight.", "The empty d shell of Ca is projected on for the shares, and not for the counts.", "The d shell of Ca is wide enough to take in part of the neighbours' states, so its weight in the filled states can be too high.", "The remaining notes are on the crystal's structure and ground state.", "In our tests on oxides, the gap in r²SCAN with a U missed measured ones by 0.5 eV on average, and was about as often too wide as too narrow.", "r²SCAN+U can choose the wrong magnetic order, or give one to a crystal that really has none."], "caution": "The crystal's structure or ground state is in some doubt; see the notes after the results.", "structure": {"cell": {"a": 18.774, "b": 6.208, "c": 5.448, "beta": 91.2}, "sites": [["Ca", "8f", 0.2082, 0.1914, 0.244], ["Co", "4e", 0, 0.1366, 0.25], ["Nb", "8f", 0.1101, 0.3436, 0.7612], ["O", "8f", 0.0557, 0.1449, 0.5868], ["O", "8f", 0.0694, 0.372, 0.0966], ["O", "8f", 0.1826, 0.4437, 0.518], ["O", "8f", 0.1827, 0.1442, 0.8466]], "relaxed_in": "r²SCAN+U (U = 2.3 eV on Co)", "starting_structure": "a calculated one from the Materials Project"}, "values": {"filled_shells": {"Co 3d": {"electrons_per_atom": 7.1, "centre_eV": -2.49, "lower_mark_eV": -5.0, "upper_mark_eV": -0.3}, "Nb 4d": {"electrons_per_atom": 2.5, "centre_eV": -3.99, "lower_mark_eV": -5.1, "upper_mark_eV": -2.1}, "O 2p": {"electrons_per_atom": 5.0, "centre_eV": -2.66, "lower_mark_eV": -4.7, "upper_mark_eV": -0.9}}, "shares_within_0.3_eV_of_the_valence_band_top_percent": {"Co 3d": 61, "O 2p": 35, "Nb 4d": 2, "Ca 3d": 1, "the rest": 1}, "shares_within_0.3_eV_of_the_conduction_band_bottom_percent": {"Nb 4d": 51, "Co 3d": 31, "O 2p": 12, "Ca 3d": 2, "the rest": 5}, "shares_of_the_highest_filled_state_percent": {"Co 3d": 71, "O 2p": 26, "Nb 4d": 2, "the rest": 1}, "shares_of_the_lowest_empty_state_percent": {"Nb 4d": 51, "Co 3d": 29, "O 2p": 12, "Ca 3d": 2, "the rest": 6}, "other_spins_edge_below_the_valence_band_top_eV": 0.2, "other_spins_edge_above_the_conduction_band_bottom_eV": 0.24, "top_and_bottom_have_opposite_spins": false}, "ground_state": {"method": "r²SCAN+U", "program": "our DFT code", "energy_above_hull_meV_per_atom": 99, "magnetic_order": "ferromagnetic", "kind_of_order_is_decided_in_this_method": false}, "notes_on_the_results": {"notes": ["The remaining notes are on the crystal's structure and ground state.", "The magnetic order is undecided, since the lowest states are too close to rank with confidence.", "The electrons with a U may settle in several states, and this is the lowest that a search found in this cell."]}, "run_times": {"this_property": ["Our DFT code, r²SCAN+U single point with density of states, 2 runs (26 atoms, 5×5×5 k-mesh, 10×10×10 k-mesh for the density of states, spin-polarised): 2.5 to 2.9 min each on 16 vCPUs (AMD EPYC).", "Of these, the runs added for the analysis of the shells (methods run: r²SCAN+U) used 46 vCPU-minutes.", "Of these, the runs added for the analysis of the band edges (methods run: r²SCAN+U) used 39 vCPU-minutes.", "A calculation may also rest on runs that weren't added for it."]}}